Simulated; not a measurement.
{"step": "Ti(CH3NCH2)(N(CH3)2)Cl2* → Ti(N(CH3)2)Cl2* + CH3NCH2*", "face": "C54-TiSi₂(111)", "about": "Part of a network of reactions for the thermal atomic layer deposition of TiSi2 on itself. The slab was cut from the crystal at rev-vdW-DF2's lattice (a = 4.805, b = 8.267, c = 8.541 Å), and is 6.9 Å thick, with its lowest 42% of atoms held and Si outermost. In rev-vdW-DF2 it had the lowest surface energy of 26 endings of 9 low-index faces that aren't polar, each in its smallest cell, at chemical potentials midway between those of the film's equilibria with its two neighbouring solids. In rev-vdW-DF2's tests of this slab with Cl, CO and an adatom, a finer k-mesh than the energies' moved an energy of adsorption by up to 0.01 eV (1.1%), a wider cell (where the site was the same) by 0.006 eV (0.5%), and more held layers by 0.04 eV (3.5%), where the percentages are of those energies' mean size. The film is taken to be this form of the crystal, though it may grow in another, or be amorphous.", "method": "Plane-wave PAW DFT in our DFT code. rev-vdW-DF2 made the structures and vibrations, from starts that learned potentials proposed, and r²SCAN+rVV10, optB88-vdW and RPBE are single points on those structures. optB88-vdW is close kin to rev-vdW-DF2, so their agreement shows little, and RPBE has no dispersion, so it binds large fragments too weakly. A star marks what is adsorbed. Each fragment is alone in its cell on a clean face, where a film that grows is crowded and rough. Energies are electronic, with no zero-point energy unless they say so. The slab is Ti24Si48, with its lowest 30 atoms held, in a cell of 1.36 nm² by 25 Å, with a dipole correction. Its k-mesh is 2×2 shifted for structures and 3×3 for energies, which are extrapolated from a Gaussian smearing of 0.2 eV. Each energy had a search for lower electronic states. rev-vdW-DF2's also tested for a magnet, and the other methods have spin only where it found one. Wavenumbers are with the slab held still, so by the reduced mass the stretch of a bond to one of its atoms is too low, by up to about half where that atom is much the lighter. Reactants and products are each at their lowest found, and apart, from runs that aren't among those timed here. Atoms count as bonded within 1.22 times the sum of their covalent radii plus 0.1 Å, and hollows of different stacking aren't told apart.", "search": "The learned potential PET-MAD began 18 scans and 40 guesses with the bonds half made, and refined the lowest, which it also tried at 24 other places. Another learned potential climbed from 32 copies of the lowest tops. DFT tried 3 of the lowest paths, and a lower one may exist. Moves between sites and conformers are taken to be faster than the step. One calculator jumped between all these structures, which is the likely cause of any warning on its trajectory's energy.", "known_errors": ["Against 15 barriers of small molecules on Ru, Rh, Ir and NiAl, derived from measurements (three are those of functionals that match molecular beams, one of them RPBE), the mean absolute error was 0.41 eV (46% of the mean size) in rev-vdW-DF2, 0.50 (55%) in r²SCAN+rVV10, 0.35 (39%) in optB88-vdW and 0.16 (18%) in RPBE. On average rev-vdW-DF2 put the 7 from the gas 0.56 eV (77%) too low, the 5 splittings on the surface 0.29 eV (31%) too low and the 3 recombinations 0.28 eV (22%) too high. In rev-vdW-DF2, 29 differences between them of over 0.2 eV (0.87 on average) were 58% off, and 86% had the right sign. So rev-vdW-DF2 missed our pass mark (0.2 eV and 25%, with differences under 50% off and 85% right in sign). RPBE met it. Trends between faces are barely tested. No measured case had a halogen, a precursor or a large ligand, or was on Mo or a silicide.", "In all 26 whole reactions that were checked against tabulated enthalpies (of metal halides, carbonyls and RuO₄), all four methods put the way from the gaseous precursor to the film too far uphill, by a mean 1.6 to 1.9 eV a molecule (47% to 57% of the mean size). Their spread doesn't show this error, and how it's shared among the steps is unknown.", "A random 162 steps were searched again on PET-MAD alone, about three times as hard and from another seed. In rev-vdW-DF2 its top was over 0.1 eV lower (about 14% of a typical barrier) in 24, and that much higher in 11. Only 10 of the lower ones were converged saddles that lead to the products, and those were at most 0.5 eV lower.", "As a test of the program alone, VASP made r²SCAN+rVV10 single points on the same structures for 1099 steps of smaller fragments without spin. Its barriers differed from our DFT code's by a mean 0.004 eV (0.6% of their mean size), and by at most 0.03."], "outcome": "On the lowest proposed path DFT couldn't converge this step's saddle, so the barrier is only an estimate, which may be too high or too low. The top is no stationary point: DFT relaxed it with its reacting coordinates held where PET-MAD's path was highest, and with springs on any other bond within the adsorbate that was about to part. ", "reaction_energy_eV": {"rev-vdW-DF2": -0.37, "r²SCAN+rVV10": -0.44, "optB88-vdW": -0.4, "RPBE": -0.71, "range": "0.34 eV, 71% of their mean size (0.07 eV without RPBE)", "signs": "agree"}, "in_rev-vdW-DF2": {"apart": {"Ti(CH3NCH2)(N(CH3)2)Cl2*": "Ti to 3 Si and 2 Ti; C to 1 Si and 1 Ti; N to 1 Si (×2); Cl to 1 Ti", "Ti(N(CH3)2)Cl2*": "Ti to 2 Si and 1 Ti; N to 1 Si", "CH3NCH2*": "C to 1 Si and 1 Ti; N to 1 Si and 1 Ti"}, "at_the_top": {"bonds_to_the_slab_Å": {"Ti1–Si(s)": [2.68, 2.76, 3.11], "Ti1–Ti(s)": [3.13, 3.37], "C2–Si(s)": [1.92], "N5–Ti(s)": [2.04], "N14–Si(s)": [1.85]}, "own_bonds_Å": {"C2–N5": 1.45, "N5–C6": 1.45, "Ti1–N14": 2.21, "C10–N14": 1.49, "N14–C15": 1.48, "Ti1–Cl19": 2.31, "Ti1–Cl20": 2.26}, "bader_charge_e": -1.28, "bader_charges_e": {"Ti1": 1.57, "C2": -0.32, "N5": -1.09, "C6": 0.33, "C10": 0.3, "N14": -1.38, "C15": 0.3, "Cl19": -0.59, "Cl20": -0.58}, "work_function_eV": {"clean": 4.68, "with_it": 4.47}, "d_band_centre_of_the_bonded_atoms_when_clean_eV": 1.08, "largest_move_of_a_slab_atom_Å": 0.33, "structure_Å": "Ti1 0.00 0.00 1.34; C2 3.83 -0.22 1.61; H3 4.89 -0.54 1.70; H4 3.51 0.22 2.57; N5 2.98 -1.33 1.22; C6 3.02 -2.39 2.21; H7 4.05 -2.79 2.30; H8 2.72 -2.00 3.20; H9 2.35 -3.22 1.94; C10 -2.04 1.98 2.71; H11 -1.43 2.74 2.21; H12 -1.66 1.82 3.73; H13 -3.09 2.34 2.76; N14 -2.00 0.70 1.95; C15 -2.90 -0.27 2.61; H16 -2.55 -0.48 3.63; H17 -2.93 -1.21 2.04; H18 -3.93 0.15 2.65; Cl19 -0.18 -1.88 2.66; Cl20 1.09 1.38 2.76; Ti(s) -0.62 -0.36 -1.71; Ti(s) 2.41 -1.11 -0.73; Si(s) 1.39 1.26 -0.57; Si(s) -2.29 0.95 0.14; Si(s) 0.57 -2.73 -0.05; Si(s) 3.80 1.09 0.20"}}, "run_times": ["a search for a fragment's poses with the learned potential PET-MAD (92 atoms): 729 s on 16 vCPUs (AMD EPYC).", "a search for a step's saddles with the learned potential PET-MAD (92 atoms): 1,505 s on 16 vCPUs (AMD EPYC).", "rev-vdW-DF2 search for a saddle and its ends in our DFT code, with the learned potential PET-MAD choosing the steps, 2 runs (92 atoms): 774 to 1,995 s each on 16 vCPUs (AMD EPYC).", "rev-vdW-DF2 relaxation of a slab in our DFT code (72 atoms): 25 s on 16 vCPUs (AMD EPYC).", "rev-vdW-DF2 single point on a slab in our DFT code, with a search for lower electronic states, 3 runs (72 to 92 atoms): 14 to 302 s each on 16 vCPUs (AMD EPYC).", "r²SCAN+rVV10 single point on a slab in our DFT code, with a search for lower electronic states, 2 runs (72 to 92 atoms): 85 to 195 s each on 16 vCPUs (AMD EPYC).", "optB88-vdW single point on a slab in our DFT code, with a search for lower electronic states, 2 runs (72 to 92 atoms): 27 to 71 s each on 16 vCPUs (AMD EPYC).", "RPBE single point on a slab in our DFT code, with a search for lower electronic states, 2 runs (72 to 92 atoms): 19 to 49 s each on 16 vCPUs (AMD EPYC, Intel Xeon).", "searches for saddles and their ends with a learned potential, and not DFT (92 atoms): 37 s on one shared H100.", "rev-vdW-DF2 force constants of an adsorbate by finite differences in our DFT code, 4 runs (92 atoms): 598 to 676 s each on 16 vCPUs (AMD EPYC)."]}